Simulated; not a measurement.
{"formula": "Cu6SnSi", "space_group": "Pmm2", "property": "optical response and colour of a metal", "method": {"name": "r²SCAN", "program": "dft", "known_error": "In our tests on 21 metals, its reflectance near 633 nm missed the measured one by 4 percentage points in the median, but by 19 to 28 in copper, TiN and AuAl₂, and in an earlier test by 38 in VN."}, "notes": ["The spectrum is that of independent particles, without local fields or spin–orbit coupling. The free electrons' damping isn't calculated, but taken as 0.1 eV. The transitions between bands are smeared by 0.1 eV, and their lifetimes, which would smooth peaks and dips, are left out.", "A reflectance is a flat surface's at normal incidence, and the colour is that of its mirror reflection in daylight. They and ε are means over polarisations. The film is free-standing and has that mean ε, and the sunlight is AM1.5G. The sphere is far smaller than the wavelength, and a value for a range is a mean over photon energy. The dip is the lowest clear local minimum from 390 to 750 nm, and its place is only rough.", "r²SCAN puts the filled d bands of Cu too high, so any transitions from them begin too low, in a true metal by some tenths of an eV.", "The lowest plasmon is taken as the first energy at which ε₁ rises through zero with an ε₂ under 2, or under 5 if that zero is sharp. The strongest peak of energy loss can lie far higher. Over 8 eV ε₁ often grazes zero, so the plasmon can be many eV wide, and another zero could have counted. Its energy hasn't been tested against measurement.", "The remaining notes are on the crystal's structure and ground state.", "r²SCAN puts grey tin, the reference for Sn, about 0.1 eV per atom too far below white tin, the metal (against the real difference in Mehl et al., arXiv:2010.07168). So a metal's formation energy can be about 0.1 eV too high for each Sn atom, as our fit to measured intermetallics also finds, with a wide scatter. That changes its energy above the hull only where elemental Sn is a competing phase."], "structure": {"cell": {"a": 4.145, "b": 5.482, "c": 4.533}, "sites": [["Cu", "1a", 0, 0, 0], ["Cu", "1d", 0.5, 0.5, 0.3516], ["Cu", "2g", 0, 0.2286, 0.4821], ["Cu", "2h", 0.5, 0.2266, 0.8121], ["Sn", "1b", 0, 0.5, 0.9705], ["Si", "1c", 0.5, 0, 0.3209]], "relaxed_in": "r²SCAN", "starting_structure": "a calculated one from the Alexandria database"}, "values": {"unscreened_plasma_energy_of_free_electrons_eV": 6.78, "least_unscreened_plasma_energy_over_polarisations_eV": 6.32, "polarisation_of_plasmon_and_onset": "along a", "lowest_plasmon_eV": 15.65, "interband_onset_eV": null, "reflectance_percent": {"450 nm": 58, "550 nm": 52, "633 nm": 41, "650 nm": 39}, "permittivity_at_633_nm": {"ε1": 4.2, "ε2": 12}, "dip_in_reflectance": {"wavelength_nm": 660, "reflectance_percent": 39}, "interband_ε2": {"0.5 eV": 79, "0.75 eV": 34, "1 eV": 16, "1.25 eV": 7.9, "1.5 eV": 5.8, "2 eV": 13, "3 eV": 16, "5 eV": 6.8}, "colour_CIELAB": {"L*": 76, "a*": -4, "b*": -7, "C*": 8}, "sunlight_absorbed_by_an_opaque_piece_percent": 32, "daylight_through_a_10_nm_film_percent": 24, "width_of_hyperbolic_range_eV": 0.0, "absorption_of_a_small_sphere_in_water_um2_per_um3": {"400 to 700 nm": 15, "700 to 1350 nm": 6.8}, "mean_interband_ε2_from_800_to_2500_nm": 23}, "ground_state": {"method": "r²SCAN", "program": "dft", "energy_above_hull_meV_per_atom": 59, "magnetic_order": "none"}, "notes_on_the_results": {"notes": ["The free electrons' plasma energy is 6.78 eV (7.6 along a, 6.4 along b and 6.3 along c). The plasmon is given for light polarised along a, where the crystal conducts best. That polarisation's ε₁ first rises through zero at 1.84 eV, but with an ε₂ of 8.9 that is too damped to count as a plasmon. The lowest zero that is sharp, or has little loss, is the plasmon at 15.65 eV.", "Up to 8 eV, the mean ε₂ of the transitions between bands has a local peak of 20 at 2.5 eV. For light polarised along a, the ε₂ of the transitions between bands is already over 1 at 0.3 eV, the lowest energy that is looked at, so no onset is given. A clear window, in which it stays under 1 just above the plasmon, is looked for only where the plasmon lies under 5 eV.", "Between 0.5 and 5 eV, a small sphere of it in water absorbs with its most prominent peak at 1.73 eV, where its cross-section for each volume is 25 μm² per μm³ and ε is −3.0 + 5.9i for the polarisation that absorbs most. By 5 eV that cross-section has risen further, to 73. The sphere's plasmon needs ε₁ near −3.5 and a small ε₂.", "From 2.30 eV to 2.53 eV, ε₁ is negative for one polarisation and positive for another, and that is the widest of several such stretches. But to count as hyperbolic it has to be larger in size than ε₂ in both, and no such range is 0.05 eV wide. Within that stretch it comes nearest at 2.49 eV, where ε is −0.50 + 18i along a, −0.96 + 24i along b and 0.84 + 20i along c."]}, "run_times": {"this_property": ["r²SCAN single point with independent-particle optics (8 atoms, 588 k-points, 294-point k-mesh for the optics, 101 bands, k·p interpolation between the k-points): 91 s on 4 vCPUs (AMD EPYC)."]}}